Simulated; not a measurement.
{"material": "amorphous Ge₄₅Ga₁₇Se₂₆Te₁₂", "nominal_atomic_percent": {"Ga": 17.0, "Ge": 45.0, "Se": 26.0, "Te": 12.0}, "how_its_cells_were_made": "A learned potential (a NEP) cooled 6 melts of about 100 atoms (starting temperature 1200 K) at 0.7 K/ps, under 0.3 GPa, and another, PET-MAD, annealed them. VASP, in r²SCAN+rVV10 without spin, then relaxed each glass's atoms and volume at 0 K. The melts were cooled under a load, which was chosen to bring six trial glasses near their measured densities. So fast a quench leaves more disorder than a real glass has, and the composition may really crystallise or unmix.", "cell": "Number 2 of 6. One cell's values scatter about the glass's.", "atoms_in_the_cell": {"Ga": 18, "Ge": 46, "Se": 27, "Te": 12}, "structure": {"method": "A learned potential's quench, last relaxed in r²SCAN+rVV10 by our DFT code.", "cubic_cell_side_angstrom": 13.885, "positions_angstrom": {"Ga": [[9.05, 0.66, 12.18], [1.38, 9.34, 1.84], [13.54, 5.51, 6.59], [4.66, 13.35, 7.25], [8.43, 12.66, 8.07], [6.86, 0.47, 4.4], [10.8, 4.21, 12.82], [12.05, 0.87, 2.2], [2.53, 12.45, 9.81], [3.6, 3.01, 7.1], [1.17, 8.98, 8.24], [0.68, 2.23, 5.05], [6.0, 11.47, 13.69], [6.29, 10.89, 5.78], [12.98, 12.35, 4.23], [12.25, 2.44, 10.55], [3.13, 3.62, 3.49], [3.28, 4.99, 0.08]], "Ge": [[8.8, 8.32, 0.92], [7.9, 9.29, 9.58], [7.59, 4.88, 2.49], [3.19, 1.24, 0.27], [3.73, 5.45, 6.84], [2.26, 11.21, 0.03], [12.21, 7.79, 13.43], [11.62, 11.29, 9.69], [2.04, 9.5, 12.03], [1.59, 6.59, 7.63], [8.6, 2.42, 6.35], [8.89, 0.47, 9.74], [12.66, 9.16, 1.54], [0.22, 12.49, 13.43], [0.05, 0.78, 0.64], [0.68, 1.8, 10.74], [10.57, 8.13, 2.65], [11.8, 5.99, 2.63], [8.5, 4.77, 11.99], [13.76, 5.8, 4.18], [9.47, 4.74, 5.79], [5.41, 6.06, 8.56], [0.83, 4.75, 13.55], [9.95, 4.58, 3.37], [11.2, 8.45, 6.79], [6.82, 7.85, 7.64], [0.33, 5.68, 11.35], [4.05, 12.91, 13.2], [12.41, 5.43, 0.35], [7.01, 8.99, 2.6], [6.25, 6.64, 3.77], [10.02, 8.65, 12.62], [3.98, 6.07, 10.63], [1.21, 2.34, 13.05], [7.66, 2.49, 1.6], [13.86, 8.11, 11.64], [4.03, 5.68, 4.4], [7.52, 2.15, 8.54], [0.42, 10.14, 6.17], [7.82, 6.62, 5.67], [1.85, 2.89, 8.82], [3.95, 8.02, 12.27], [9.52, 8.29, 4.93], [1.89, 5.27, 9.61], [10.55, 11.02, 12.2], [12.13, 11.22, 0.27]], "Se": [[2.33, 13.07, 7.53], [6.22, 11.69, 8.15], [11.16, 5.86, 7.21], [4.3, 13.53, 10.92], [12.87, 8.86, 9.54], [0.7, 3.67, 3.08], [12.0, 4.89, 10.6], [3.04, 1.72, 5.08], [11.27, 12.4, 2.35], [5.17, 1.59, 8.38], [5.05, 12.81, 4.89], [4.33, 3.17, 1.45], [8.27, 10.4, 4.38], [9.35, 7.49, 10.62], [12.5, 11.68, 6.48], [2.83, 10.02, 9.74], [1.93, 0.33, 2.12], [9.66, 10.57, 8.2], [11.24, 1.66, 12.69], [12.62, 0.88, 4.6], [6.6, 2.78, 4.99], [5.38, 10.6, 2.01], [9.98, 2.26, 2.54], [13.81, 3.08, 7.22], [6.75, 0.35, 2.03], [12.99, 8.43, 5.09], [4.51, 4.25, 12.02]], "Te": [[11.05, 1.28, 8.57], [1.51, 11.32, 4.04], [8.64, 12.31, 13.55], [4.83, 8.83, 6.16], [3.93, 7.36, 0.88], [7.46, 6.13, 0.16], [6.09, 9.45, 12.0], [0.13, 13.06, 10.8], [2.01, 7.35, 3.97], [9.11, 13.63, 5.62], [7.63, 4.68, 9.02], [7.26, 2.42, 12.88]]}}, "density": {"method": "The volume that VASP's r²SCAN+rVV10 gave after the learned potential's quench.", "known_error": "It was about 4% under the measured density in 32 chalcogenide glasses and films.", "g_per_cm3": 5.12}, "thermal_conductivity": {"method": "Calculated by the harmonic theory of Allen and Feldman, in r²SCAN+rVV10 without spin, by our plane-wave PAW DFT code. That relaxed the cell's atoms again at its volume, to 0.003 eV/Å, and found its force constants by perturbation theory, at 420 eV and Γ. They were interpolated to 4×4×4 wavevectors. The long-ranged forces of the Born charges are left out in this cell, where the filled and empty levels at that k-point, which may be a defect's, lie within 0.5 eV, and the levels there are smeared by 0.05 eV. A mode's diffusivity sums its couplings to the others by the heat flux, and we gave that sum's delta function a Gaussian's standard deviation of 0.47 meV, which is four spacings of the lower half of the modes. The modes have Bose–Einstein statistics, and the structure is frozen at every temperature. Anharmonicity, the long free paths of sound waves, any electrons' heat and a film's interfaces are left out.", "known_error": "It usually reads low, and it failed its check on changes. For about 35 chalcogenide glasses and films at room temperature, it gave a median of about 0.75 of the measured value, and 0.6 to 1.15 for eight in ten. Most bulk selenides read about 0.7, as did Ge₂Sb₂Te₅, the best-measured film, while one laboratory's films and two Te-rich glasses mostly read high. It followed the changes among bulk Ge–Ga–Se glasses, but among like tellurides it did worse than assuming none. Other temperatures are unchecked, and many such glasses soften or crystallise below 600 K.", "at_300_k_w_per_m_k": 0.232, "along_x_y_and_z_at_300_k_w_per_m_k": [0.218, 0.241, 0.237], "by_temperature_w_per_m_k": {"100 K": 0.201, "150 K": 0.218, "200 K": 0.226, "250 K": 0.23, "300 K": 0.232, "400 K": 0.234, "500 K": 0.235, "600 K": 0.236}}, "run_times": ["r²SCAN+rVV10 relaxation, perturbation theory and Allen–Feldman sums in our DFT code (103 atoms): 3,235 s on 16 vCPUs (AMD EPYC)."]}